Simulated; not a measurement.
{"material": "amorphous SiO₂/largely crystalline HfO₂ with an oxide layer of 75% Y and 25% Lu", "family": "dipole layers between amorphous silica and largely crystalline hafnia", "design": {"dopant": "Y", "codopant": "Lu", "share": 25}, "added_cations_1e14_per_cm2": {"Lu": 1.81, "Y": 5.44}, "method": "Learned potentials made this structure. NEP89 quenched the two films, and PET-MAD relaxed them, and then, with every mass set to 25 u, melted the middle of the stack at 5000 K, held it at 3200 K for 4.5 ps, cooled it to 1400 K in 9 ps and then to 100 K, and relaxed it. r²SCAN at 500 eV (PAW, Γ point, dipole correction) then relaxed it for up to 12 steps, towards 0.12 eV/Å. Atoms tagged 0 stayed where the potentials put them, and those tagged 2 moved as one body. The undoped stacks' and crystalline oxides' values were calculated beforehand in the DFT code, with the same PAW files. A threshold shift is the vacuum step of a blank, which is the same stack with a layer of HfO₂, less this stack's.", "check_against_measurements": "This method missed its check: for six elements, differences between mean shifts were 0.32 V off, where 0.25 was allowed and predicting no change gives 0.44. That supports a large change's direction, and not its size. The other quantities are unchecked. No measured shift was compared for Lu. Measured with Y alone, in other stacks: −0.14 V for 0.1 nm of its oxide, and −0.22 V for 0.7 nm (Zheng et al., IEEE Transactions on Electron Devices, 2022).", "limits": "There is no silicon channel, gate metal or fixed charge, and the layer was put at the interface by hand. The potentials have no explicit long-range electrostatics. PET-MAD's energies favour large dipoles more than r²SCAN's do, so it probably exaggerates differences between layers. The slab's free faces can set its gap. The melt's height is fixed by an assumed volume for each oxide, which the added thickness mostly repeats.", "note": "This is one small glass. Its step scatters from glass to glass by 0.6 to 1.2 V, depending on the layer, so only the mean of many is a prediction. A state's shares are as the DFT code divides it among the atoms, and another division would give other shares.", "zero_of_the_shifts": "The blank only adds HfO₂ to HfO₂, which should shift nothing, yet its vacuum step lies 0.26 ± 0.05 V from that of the stack with no layer, for an unknown cause. So the zero of these shifts is unsure by about that much, and those from the blank were mostly more negative than the measured ones.", "threshold_shift_of_all_cells_V": {"mean": -0.288, "standard_error": 0.077, "cells": 128, "mean_from_the_stack_with_no_layer": -0.024}, "r2SCAN": {"vacuum_step_hafnia_less_silica_eV": -2.003, "slab_gap_eV": 3.51, "highest_filled_state_shares": {"Si": 0.03, "O": 0.93, "Hf": 0.0, "Lu": 0.03, "Y": 0.0}, "lowest_empty_state_shares": {"Si": 0.0, "O": 0.4, "Hf": 0.6, "Lu": 0.0, "Y": 0.0}, "threshold_shift_V": 0.475, "largest_force_left_eV_per_angstrom": 0.066, "dopants": {"Lu": {"effective_coordination_number": 5.2, "oxygen_bond_angstrom": 2.206, "share_of_its_oxygens_on_Si": 0.91, "share_of_its_oxygens_on_Hf": 0.27}, "Y": {"effective_coordination_number": 5.27, "oxygen_bond_angstrom": 2.266, "share_of_its_oxygens_on_Si": 0.41, "share_of_its_oxygens_on_Hf": 0.62}}, "Si_O_Si_bridges": 39, "oxygens_on_one_Si": 18, "O_O_bonds": 0}, "structure_from_the_learned_potentials": {"cell_angstrom": [10.5, 10.5, 29.0], "elements": "Si O O O O O O O O O Si O Si O O Si Si Si O O O O Si O O O O O Si O O Si O O O Si Si O O O O O O O O Si O Si O O Si Si Si O Si Si Si Si O O Si O O Si O O O Si O O Si O O O Hf Hf Hf O O Hf Hf O O O O Hf O O O Hf O O Hf O O O Hf O O Hf Hf Hf O Hf O O O O Hf O Hf O O O Hf Hf O O O O Hf O Hf O Hf O O O O Hf O O O O O O O Hf O O O O Hf Hf O O Lu O O Y O O Y Y O Y Lu O Y O O O Y O", "tags": "10111111100010110000100100100100111111000100100010111111100011001100011121121111111122221112121212122121122122222111212221212212122211211121122211111111111111111111", "positions_angstrom": [[6.238, 3.665, 15.142], [1.604, 3.578, 8.654], [9.218, 1.446, 9.638], [3.774, 0.795, 17.539], [4.926, 3.922, 11.445], [7.929, 9.791, 9.99], [6.38, 0.316, 12.17], [8.772, 5.178, 12.178], [6.693, 8.24, 11.815], [5.848, 6.997, 9.016], [1.526, 3.075, 7.121], [8.261, 9.441, 5.389], [8.998, 2.621, 10.695], [1.726, 1.472, 7.055], [9.817, 7.469, 11.836], [0.831, 8.083, 11.828], [8.939, 3.014, 6.036], [4.393, 4.19, 7.063], [9.164, 0.213, 7.512], [5.529, 4.785, 6.004], [4.286, 1.673, 9.958], [5.599, 0.946, 6.218], [9.341, 0.075, 5.895], [4.011, 3.91, 17.82], [7.541, 5.536, 7.574], [2.897, 3.779, 6.457], [3.495, 1.728, 12.331], [0.413, 10.182, 5.633], [8.28, 0.438, 8.833], [1.777, 6.873, 12.298], [4.138, 5.215, 8.295], [7.196, 8.347, 6.022], [0.084, 2.958, 10.953], [8.776, 10.058, 12.471], [2.58, 10.2, 9.945], [8.789, 0.957, 13.287], [2.064, 8.83, 9.222], [6.128, 2.328, 16.174], [1.435, 9.415, 7.873], [3.192, 10.084, 5.985], [8.231, 4.339, 5.332], [5.112, 9.623, 15.638], [5.116, 2.912, 7.758], [6.744, 0.899, 8.548], [8.379, 6.61, 9.786], [7.1, 5.345, 6.014], [7.702, 2.66, 7.059], [7.386, 6.855, 8.518], [3.162, 7.637, 8.868], [7.171, 6.848, 5.334], [1.068, 3.981, 10.152], [4.331, 6.577, 9.262], [3.872, 2.747, 11.142], [7.733, 4.084, 14.626], [4.138, 0.069, 9.735], [9.388, 6.126, 11.009], [7.418, 9.72, 11.56], [1.708, 10.411, 6.617], [7.702, 8.119, 7.551], [9.097, 1.572, 5.244], [2.71, 0.796, 16.24], [4.36, 8.336, 13.173], [4.488, 10.1, 8.214], [6.295, 1.896, 7.356], [0.962, 8.262, 10.198], [2.503, 3.811, 10.966], [5.653, 8.899, 6.039], [4.717, 10.113, 6.605], [10.487, 3.394, 6.546], [0.24, 5.381, 10.27], [5.049, 8.199, 11.702], [4.409, 6.769, 10.985], [4.848, 5.827, 23.756], [1.308, 5.822, 20.07], [7.713, 0.429, 19.69], [6.286, 9.33, 22.229], [0.263, 2.468, 18.072], [5.335, 4.88, 15.695], [1.544, 4.137, 18.059], [8.064, 1.268, 16.504], [7.713, 7.716, 19.606], [2.207, 9.739, 15.902], [6.546, 2.282, 20.082], [3.865, 5.932, 19.479], [2.406, 5.829, 23.705], [1.036, 2.329, 22.224], [10.098, 9.329, 23.756], [5.172, 0.58, 21.938], [1.693, 3.979, 13.984], [5.268, 2.373, 18.234], [6.495, 0.551, 17.99], [10.42, 7.579, 21.941], [3.554, 8.271, 15.118], [5.173, 7.578, 21.942], [3.756, 9.289, 19.19], [10.422, 4.08, 21.94], [5.167, 9.298, 17.644], [2.406, 2.329, 23.697], [6.948, 5.8, 20.001], [8.952, 4.077, 23.333], [6.289, 2.329, 22.234], [7.843, 3.93, 19.635], [10.098, 5.828, 23.756], [2.624, 7.558, 19.618], [6.433, 9.336, 20.131], [5.172, 4.078, 21.942], [2.447, 0.577, 21.742], [8.974, 9.4, 19.732], [1.037, 5.83, 22.23], [2.406, 9.333, 23.702], [3.7, 4.077, 23.33], [7.657, 2.332, 23.712], [7.7, 4.074, 21.749], [5.649, 3.004, 13.769], [2.804, 4.092, 19.62], [0.208, 5.806, 18.095], [7.699, 0.584, 21.749], [1.296, 2.415, 20.044], [7.699, 7.579, 21.748], [4.847, 9.328, 23.753], [3.7, 0.577, 23.328], [6.624, 3.946, 18.113], [6.286, 5.828, 22.232], [3.852, 2.227, 19.742], [3.701, 7.577, 23.331], [7.656, 9.332, 23.702], [9.244, 7.125, 18.434], [2.45, 4.08, 21.743], [1.374, 9.275, 20.131], [8.951, 7.578, 23.332], [10.1, 2.327, 23.753], [10.42, 0.578, 21.938], [4.13, 7.643, 16.971], [7.717, 0.935, 14.524], [4.847, 2.326, 23.756], [9.613, 4.279, 18.883], [1.056, 0.58, 18.299], [2.569, 0.53, 19.601], [7.657, 5.83, 23.704], [10.205, 1.529, 13.834], [8.976, 10.161, 16.942], [2.449, 7.578, 21.747], [1.037, 9.329, 22.228], [8.952, 0.578, 23.332], [3.066, 6.349, 14.846], [1.204, 9.429, 12.648], [5.397, 0.887, 13.949], [9.514, 2.618, 16.412], [1.445, 7.454, 18.005], [5.369, 5.813, 17.733], [1.712, 2.098, 16.432], [4.802, 9.438, 10.681], [3.032, 5.391, 12.784], [2.501, 4.425, 15.937], [6.485, 7.806, 18.015], [1.734, 0.905, 13.261], [6.981, 3.964, 12.191], [3.392, 1.148, 14.805], [10.468, 9.171, 18.144], [0.296, 5.242, 16.161], [8.405, 2.191, 12.218], [7.851, 3.613, 10.266], [9.963, 3.94, 14.549], [8.864, 1.862, 18.853]]}, "structure_after_r2SCAN": {"cell_angstrom": [10.5, 10.5, 29.0], "elements": "Si O O O O O O O O O Si O Si O O Si Si Si O O O O Si O O O O O Si O O Si O O O Si Si O O O O O O O O Si O Si O O Si Si Si O Si Si Si Si O O Si O O Si O O O Si O O Si O O O Hf Hf Hf O O Hf Hf O O O O Hf O O O Hf O O Hf O O O Hf O O Hf Hf Hf O Hf O O O O Hf O Hf O O O Hf Hf O O O O Hf O Hf O Hf O O O O Hf O O O O O O O Hf O O O O Hf Hf O O Lu O O Y O O Y Y O Y Lu O Y O O O Y O", "tags": "10111111100010110000100100100100111111000100100010111111100011001100011121121111111122221112121212122121122122222111212221212212122211211121122211111111111111111111", "positions_angstrom": [[6.533, 3.227, 14.965], [1.604, 3.578, 8.654], [9.308, 1.353, 9.638], [4.231, 0.433, 17.326], [4.965, 3.904, 11.501], [7.962, 9.68, 9.846], [6.574, 0.102, 12.105], [8.829, 5.087, 12.122], [6.799, 8.086, 11.651], [5.848, 6.997, 9.016], [1.526, 3.075, 7.121], [8.261, 9.441, 5.389], [9.107, 2.562, 10.641], [1.726, 1.472, 7.055], [9.831, 7.41, 11.801], [0.86, 7.986, 11.826], [8.939, 3.014, 6.036], [4.393, 4.19, 7.063], [9.164, 0.213, 7.512], [5.529, 4.785, 6.004], [4.356, 1.656, 9.97], [5.599, 0.946, 6.218], [9.341, 0.075, 5.895], [4.582, 3.451, 17.643], [7.541, 5.536, 7.574], [2.897, 3.779, 6.457], [3.432, 1.756, 12.274], [0.413, 10.182, 5.633], [8.28, 0.438, 8.833], [1.762, 6.756, 12.335], [4.138, 5.215, 8.295], [7.196, 8.347, 6.022], [0.162, 2.96, 10.932], [8.998, 9.911, 12.208], [2.601, 10.194, 9.955], [9.048, 0.78, 13.06], [2.08, 8.831, 9.214], [6.465, 1.853, 15.946], [1.435, 9.415, 7.873], [3.192, 10.084, 5.985], [8.231, 4.339, 5.332], [5.666, 9.098, 15.607], [5.116, 2.912, 7.758], [6.744, 0.899, 8.548], [8.39, 6.575, 9.766], [7.1, 5.345, 6.014], [7.702, 2.66, 7.059], [7.386, 6.855, 8.518], [3.186, 7.658, 8.816], [7.171, 6.848, 5.334], [1.12, 4.001, 10.136], [4.326, 6.581, 9.21], [3.893, 2.747, 11.125], [8.011, 3.723, 14.529], [4.162, 0.053, 9.742], [9.409, 6.076, 10.969], [7.58, 9.542, 11.423], [1.708, 10.411, 6.617], [7.702, 8.119, 7.551], [9.097, 1.572, 5.244], [3.1, 0.283, 16.11], [4.565, 8.153, 13.132], [4.488, 10.1, 8.214], [6.295, 1.896, 7.356], [1.032, 8.194, 10.205], [2.593, 3.873, 10.874], [5.653, 8.899, 6.039], [4.717, 10.113, 6.605], [10.487, 3.394, 6.546], [0.264, 5.378, 10.224], [5.153, 8.119, 11.618], [4.405, 6.737, 10.924], [5.488, 5.353, 23.416], [1.933, 5.356, 19.742], [8.373, -0.037, 19.36], [6.927, 8.856, 21.889], [0.8, 2.071, 17.735], [5.578, 4.416, 15.497], [2.115, 3.674, 17.702], [8.581, 0.958, 16.284], [8.378, 7.235, 19.266], [2.547, 9.203, 16.051], [7.144, 1.812, 19.779], [4.479, 5.462, 19.264], [3.047, 5.355, 23.364], [1.677, 1.855, 21.884], [10.739, 8.855, 23.416], [5.812, 0.106, 21.598], [2.011, 3.809, 13.777], [5.793, 1.902, 18.021], [7.077, 0.118, 17.722], [11.061, 7.105, 21.601], [3.988, 7.963, 15.137], [5.814, 7.104, 21.602], [4.413, 8.933, 19.058], [11.063, 3.606, 21.6], [5.864, 8.794, 17.594], [3.047, 1.856, 23.357], [7.546, 5.332, 19.66], [9.593, 3.604, 22.993], [6.93, 1.855, 21.894], [8.43, 3.448, 19.298], [10.739, 5.354, 23.415], [3.295, 7.137, 19.205], [7.058, 8.857, 19.734], [5.813, 3.604, 21.601], [3.088, 0.103, 21.402], [9.613, 8.95, 19.358], [1.678, 5.356, 21.89], [3.047, 8.859, 23.362], [4.341, 3.603, 22.99], [8.298, 1.858, 23.372], [8.341, 3.6, 21.409], [5.935, 2.554, 13.611], [3.357, 3.65, 19.316], [0.787, 5.374, 17.825], [8.34, 0.11, 21.409], [1.871, 1.979, 19.728], [8.34, 7.105, 21.408], [5.488, 8.854, 23.413], [4.341, 0.103, 22.987], [7.218, 3.442, 17.767], [6.927, 5.354, 21.891], [4.432, 1.77, 19.55], [4.342, 7.103, 22.991], [8.297, 8.858, 23.362], [9.857, 6.721, 18.067], [3.091, 3.606, 21.403], [1.978, 8.808, 19.758], [9.592, 7.104, 22.992], [10.741, 1.854, 23.413], [11.061, 0.104, 21.598], [4.602, 7.23, 17.06], [8.097, 0.565, 14.371], [5.488, 1.852, 23.416], [10.214, 3.847, 18.635], [1.62, 0.209, 17.981], [3.14, 0.112, 19.3], [8.298, 5.356, 23.364], [10.438, 1.408, 13.582], [9.588, 9.902, 16.656], [3.09, 7.104, 21.407], [1.678, 8.855, 21.888], [9.593, 0.104, 22.992], [3.504, 6.088, 14.748], [1.246, 9.302, 12.662], [5.843, 0.423, 14.007], [10.008, 2.326, 16.156], [2.037, 6.974, 17.678], [5.924, 5.33, 17.542], [2.156, 1.62, 15.981], [4.817, 9.4, 10.686], [3.217, 5.398, 12.619], [3.014, 4.072, 15.616], [7.144, 7.268, 17.689], [1.969, 0.69, 13.275], [7.068, 3.814, 12.116], [3.777, 0.276, 14.614], [11.131, 8.747, 17.703], [0.757, 4.896, 15.915], [8.522, 2.053, 12.126], [7.925, 3.513, 10.202], [10.299, 3.739, 14.313], [9.417, 1.48, 18.552]]}, "run_times": ["melt and quench of 2 cells with the learned potential PET-MAD, 64 runs (164 atoms): 2,551 to 5,134 s each on 4 vCPUs (AMD EPYC, Intel Xeon).", "r²SCAN relaxation, 128 runs (164 atoms): 140 to 786 s each on 16 vCPUs (AMD EPYC, Intel Xeon).", "HSE06 single point, 4 runs (164 atoms): 558 to 772 s each on 16 vCPUs (AMD EPYC)."]}